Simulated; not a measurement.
{"formula": "LiH2C5O4", "space_group": "P-1", "property": "elastic stiffness", "method": {"name": "r²SCAN, from the stresses under strains of about 1% with the atoms relaxed, at 0 K", "program": "dft", "known_error": "In our tests of r²SCAN on semiconductors and insulators without moments, the bulk modulus was typically 6% from the measured one (167 crystals), and the shear modulus 4%, mostly too high (57)."}, "notes": ["The constants are the independent ones, in Voigt's notation, with x along a and y in the plane of a and b.", "The first three moduli are a polycrystal's, as Hill's means of Reuss's and Voigt's bounds, and they give the sound speeds and the Debye temperature. The hydrostatic bulk modulus is a single crystal's, in the limit of zero pressure. The minimum conductivity is Cahill's estimate of what vibrations alone would carry in the same solid fully disordered, at high temperature, and isn't the crystal's.", "Cahill's estimate counts every atom, as if the stiff vibrations within a molecule carried heat like the rest, so it may be far too high.", "An elastically stable crystal can still have unstable vibrations.", "The remaining notes are on the crystal's structure and ground state.", "The gap in r²SCAN is typically 20 to 30% too narrow, by our tests."], "caution": "Some of these results are doubtful; see the notes after them.", "values": {"bulk_modulus_GPa": 18.6, "shear_modulus_GPa": 11.4, "young_modulus_GPa": 28.4, "poisson_ratio": 0.25, "elastically_stable": true, "elastic_constants_GPa": {"C11": 33.9, "C12": 16.1, "C13": 13.4, "C22": 52.2, "C23": 23.0, "C33": 35.6, "C44": 24.6, "C55": 16.3, "C66": 11.6, "C14": -0.3, "C15": -7.4, "C16": 0.0, "C24": -10.3, "C25": -6.0, "C26": 1.6, "C34": -16.7, "C35": -14.1, "C36": 6.6, "C45": 2.0, "C46": -9.2, "C56": -4.4}, "density_g_per_cm3": 1.76, "hydrostatic_bulk_modulus_GPa": 11.9, "bulk_modulus_bounds_GPa": [11.9, 25.2], "shear_modulus_bounds_GPa": [7.7, 15.1], "universal_anisotropy_index": 5.9, "bulk_over_shear_modulus": 1.63, "young_moduli_along_x_y_z_GPa": [25.2, 34.0, 10.2], "linear_compressibilities_along_x_y_z_per_TPa": [18.0, 1.7, 64.5], "longitudinal_sound_speed_km_per_s": 4.39, "transverse_sound_speed_km_per_s": 2.55, "mean_sound_speed_km_per_s": 2.83, "debye_temperature_K": 385, "minimum_lattice_thermal_conductivity_W_per_m_K": 1.1}, "structure": {"cell": {"a": 5.067, "b": 7.146, "c": 7.271, "alpha": 83.01, "beta": 75.9, "gamma": 81.79}, "sites": [["Li", "2i", 0.2494, 0.0308, 0.387], ["H", "2i", 0.1775, 0.1654, 0.0439], ["H", "2i", 0.3523, 0.4382, 0.3339], ["C", "2i", 0.0985, 0.3135, 0.0262], ["C", "2i", 0.1472, 0.6208, 0.8538], ["C", "2i", 0.2501, 0.4278, 0.8815], ["C", "2i", 0.2762, 0.7684, 0.7056], ["C", "2i", 0.4934, 0.6768, 0.2317], ["O", "2i", 0.1217, 0.8976, 0.6405], ["O", "2i", 0.2997, 0.5827, 0.3378], ["O", "2i", 0.4643, 0.2412, 0.3427], ["O", "2i", 0.467, 0.8507, 0.2205]], "relaxed_in": "r²SCAN", "starting_structure": "a measured one from the Crystallography Open Database"}, "ground_state": {"method": "r²SCAN", "program": "dft", "energy_above_hull_meV_per_atom": 135, "magnetic_order": "none"}, "notes_on_the_results": {"notes": ["The crystal is so anisotropic that its polycrystal's moduli are only a rough guide."]}, "run_times": {"this_property": ["r²SCAN relaxation in a fixed cell for the elastic constants, 13 runs (24 atoms, 80 k-points): from 11 s (3 steps) to 21 s (7 steps) on 16 vCPUs (AMD EPYC), summing to 3.7 min."]}}